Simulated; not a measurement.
{"subject": "A step of wet etching: the Sn–O bond of Sn(CH₃)(OH)₂–OSn(OH)₂CH₃, attacked in water by water, with 3 further water molecules", "context": "The cluster is a free molecule that stands for one site of a tin-oxo resist, with no lattice to hold it. A metal starts with at most four neighbours here, fewer than it has in many solids, and so may react far more easily than its film. Its levels include its uptake of water, which is taken to be fast, so they aren't like for like with a nonmetal's. It can take up only the case's own few waters, which it shares with any second metal, so it may still have too few. The etchant is met in rinses and every aqueous bath. Clusters and etchants are crossed systematically, so this needn't be a workable etch, and one step's rate isn't a film's etch rate.", "cluster_smiles": "[CH3][Sn]([OH])([OH])[O:2][Sn:1]([CH3])([OH])[OH]", "etchant_smiles": "[OH2:3]", "numbered_atoms": "1 is the centre, 2 leaves it, and 3 or an atom like it attacks. Protons on N, O, S and halogens are free to move, so the names are of the starting forms.", "total_charge": 0, "method": {"search": "A learned potential (OrbMol-v2), with a correction for the solvent that we fitted to DFT, searched at random for the complexes, intermediates and saddles, with protons passing directly or by way of the other molecules. It kept only paths on which the named etchant breaks the named bond, though a water may bind the centre too, and which leave the cluster's other bonds whole. So an attack by another of the molecules, on another bond or on a capping group may be faster. It also left out structures with a further bridge to a metal, which can be much lower. Most of that search ran on a quicker network that we taught to copy the potential, which then refined the lowest. A second search tried more of the waters on each metal, and other ways of sharing them and their protons, at the minima and saddles of the likelier paths, and a third did so again at those that then seemed to decide the barrier. DFT converged those that seemed clearly lower, and ωB97M-V chose among them. B3LYP-D4 binds each of a metal's ligands about 10 kJ/mol more weakly than ωB97M-V. That, and its liking for H₃O⁺, were then allowed for in choosing those forms, the paths and the side wells. All structures are closed shells, so no path by way of radicals, or of the solid's own electrons and holes, was searched.", "structures_and_vibrations": "B3LYP-D4 in PySCF, in a C-PCM continuum of water with SMD's radii (but at least 2 Å for metals), then converged the lowest candidates, followed each saddle downhill to both its ends by relaxations in short steps, and gave the vibrations, by differences of its forces. Its basis is def2-SVP on H to F, and def2-TZVP on heavier atoms without the main groups' f functions, with diffuse functions on N, chalcogens and halogens. Every structure, vibration and energy here is from DFT or beyond. ", "energies": "Final energies are single points by PySCF, in the def2-TZVPD basis with density fitting, in SMD's continuum of water at 25 °C, with SMD18's radii for Br and I and at least 2 Å for each metal. Elements past Kr have def2's scalar-relativistic core potentials, and there is no other relativity, no spin–orbit coupling and no counterpoise correction. The second continuum is C-PCM, with 1.2 times the van der Waals radii (1.32 Å for H, and at least 2.4 Å for metals) and no surface tensions. The values in a vacuum are on the same structures. There most ions with two or more negative charges don't bind their last electrons, which only the basis holds in. CCSD(T) is a composite estimate of its basis limit in a vacuum, with ωB97M-V's solvation energy added: Hartree–Fock in quadruple zeta, MP2's correlation extrapolated from triple and quadruple zeta (both by PySCF), and Psi4's DLPNO-CCSD(T) less its local MP2 in triple zeta, with its normal cut-offs, but for a tight one on pairs and looser ones on triples. The bases are jun-cc-pV(n+d)Z for H, B to F and Al to Cl, cc-pwCVnZ for the d block, and aug-cc-pwCVnZ less its highest diffuse shell for the heavier p block, with core potentials from Cu on. The d block's outer cores and the heavier p block's d shells are correlated, and other cores are frozen. On 14 small reactions of ours, the local approximation was 0.014 eV (0.6% of their mean size) from canonical CCSD(T) on average, and at most 0.04 eV (3%), and bound every complex a little too weakly.", "charges_and_bond_orders": "Charges, Wiberg's bond orders (both in intrinsic atomic orbitals) and frontier levels are ωB97M-V's in SMD. Atoms are numbered by their lines in that point's own structure, and angles are in degrees.", "free_energies": "A free energy adds to each method's energy the zero-point and thermal terms of a rigid rotor and harmonic oscillator, with Grimme's free-rotor entropy for soft modes, at 1 mol/L. Each state is the lowest arrangement that was found for it, with no symmetry number or entropy of conformers, so values are for one bond. Changes of conformer and of hydrogen bonds, the moves of protons away from an intermediate's centre or within the reactants' and products' complexes, and a metal's uptake of water are all taken to be fast.", "barriers_and_rates": "The barrier is the largest rise in free energy along the path, from the separate reactants, their complex, or any intermediate that is reached before that rise's top. B3LYP-D4, with estimated thermal terms, judges which minima off the path are so reached. But where such a minimum seemed deep enough to raise the barrier, and its way in lay within about 30 kJ/mol of that top, ωB97M-V at 25 °C settles it for all methods. Every method's barrier is along the path that is lowest by ωB97M-V, which needn't be its own lowest. Rates are Eyring's, with no tunnelling or recrossing. The continuum is that of pure water at 25 °C at every temperature, which is a rough stand-in for a hot or concentrated bath, and its own entropy is counted in the energy. Bringing molecules together costs a gas's entropy here, so a barrier from the separate reactants probably grows too fast with temperature, by roughly 15 kJ/mol in 100 K, and these rates give no reliable activation energy."}, "known_errors": "These calculations missed their check against measurements, in every method. On 31 measured rates of molecules in water, ωB97M-V's barriers are 13 kJ/mol (17%) off on average, which is over a hundredfold in rate. It orders 49 of 53 clearly different pairs of molecules' rates rightly, but its differences are about as far off as the measured ones are large. Against 19 etch rates of Si, Ge and their compounds, each taken as one site's barrier, it's 27 kJ/mol (30%) off, and orders only 16 of 21 clear pairs rightly, so it doesn't predict selectivities. Its 22 activation energies are 30 kJ/mol (51%) too low on average. No molecule tested an oxidation, fluoride's attack on Si, or any bond of Si or Ge but Si–O, and nothing tested HfO₂, ZrO₂, a low-k film or any III–V compound but AlN. For metals, ωB97M-V's barriers are 15 kJ/mol (29%) too low on average for eight exchanges on dissolved Al and Ga. Against nine etch rates of metals' oxides they are 44 (54%) too low, and order only 8 of 14 clear pairs rightly. In our own tests, three new searches in place of the one, with an earlier and less thorough way of following them up, moved 102 barriers by 4 kJ/mol (6%) on average, 13 of them by over 10, and by at most 26. Converging and vibrating the structures again in a triple-zeta basis on every atom moved 21 smaller cases' barriers by 1.2 kJ/mol (1.4%) on average, and by at most 4. The forces leave out the grid's response. Adding it, on a finer grid, moved 34 structures' free energies by 0.3 kJ/mol on average (0.4% of a typical barrier), and by at most 3.", "separate_reactants": {"about": "The zero of every level is the cluster alone at 1 mol/L, and the etchant together with its waters at 13.8 mol/L, which is pure water's 55.3 shared among such clusters, each in the continuum. Its metal has taken up no more water there, so the other levels include any that it then binds.", "cluster": {"centre": "Sn6", "centre's_charge": 1.85, "centre's_neighbours": [{"atoms": "Sn6–O5", "group": "O(Sn), which leaves", "length_ang": 2.002, "bond_order": 0.67, "charge": -1.05, "hydrogen_bonds_accepted": 0}, {"atoms": "Sn6–C7", "group": "CH₃", "length_ang": 2.119, "bond_order": 0.88, "charge": -0.85, "angle_from_the_leaving_atom": 118}, {"atoms": "Sn6–O8", "group": "OH", "length_ang": 2.014, "bond_order": 0.66, "charge": -0.97, "hydrogen_bonds_accepted": 0, "angle_from_the_leaving_atom": 102}, {"atoms": "Sn6–O9", "group": "OH", "length_ang": 2.014, "bond_order": 0.66, "charge": -0.97, "hydrogen_bonds_accepted": 0, "angle_from_the_leaving_atom": 102}], "highest_filled_eV": -10.614, "lowest_empty_eV": 0.125}, "etchant_with_its_waters": {"molecules": "4 H₂O", "highest_filled_eV": -11.552}}, "mechanism": "hydrolysis, in which the metal's uptake of water isn't counted as a step of its own", "lowest_path_found": [{"point": "the reactants' complex", "molecules": "Sn₂C₂H₁₄O₇ + 2 H₂O", "free_energy_at_25_C_kJ_per_mol": {"ωB97M-V": -15.8, "PBE0-D3(BJ)": -9.9, "r²SCAN-D4": -24.4, "LC-ωPBE-D3(BJ)": -13.1, "ωB97M-V in C-PCM": -27.9}, "energy_without_thermal_terms_by_ωB97M-V_kJ_per_mol": -78.6, "centre": "Sn6", "centre's_charge": 1.83, "centre's_neighbours": [{"atoms": "Sn6–O5", "group": "O(Sn), which leaves", "length_ang": 1.987, "bond_order": 0.68, "charge": -1.04, "hydrogen_bonds_accepted": 0}, {"atoms": "Sn6–C7", "group": "CH₃", "length_ang": 2.126, "bond_order": 0.85, "charge": -0.86, "angle_from_the_leaving_atom": 125}, {"atoms": "Sn6–O8", "group": "OH₂", "length_ang": 2.421, "bond_order": 0.23, "charge": -0.77, "hydrogen_bonds_accepted": 0, "angle_from_the_leaving_atom": 85}, {"atoms": "Sn6–O9", "group": "OH", "length_ang": 2.037, "bond_order": 0.59, "charge": -0.91, "hydrogen_bonds_accepted": 1, "angle_from_the_leaving_atom": 108}, {"atoms": "Sn6–O11", "group": "OH", "length_ang": 2.071, "bond_order": 0.54, "charge": -0.92, "hydrogen_bonds_accepted": 1, "angle_from_the_leaving_atom": 90}]}, {"point": "saddle 1", "what": "Between the two ends of its descents, Sn6–O5 breaks.", "unstable_mode_per_cm": "92i", "that_mode_mostly_changes": ["O5–Sn6"], "free_energy_at_25_C_kJ_per_mol": {"ωB97M-V": 3.9, "PBE0-D3(BJ)": 12.7, "r²SCAN-D4": -7.0, "LC-ωPBE-D3(BJ)": 7.5, "ωB97M-V in C-PCM": -5.7}, "energy_without_thermal_terms_by_ωB97M-V_kJ_per_mol": -57.8, "centre": "Sn6", "centre's_charge": 1.85, "centre's_neighbours": [{"atoms": "Sn6–O5", "group": "OH(Sn), which leaves", "length_ang": 3.069, "bond_order": 0.06, "charge": -0.92, "hydrogen_bonds_accepted": 0}, {"atoms": "Sn6–C7", "group": "CH₃", "length_ang": 2.134, "bond_order": 0.81, "charge": -0.89, "angle_from_the_leaving_atom": 170}, {"atoms": "Sn6–O9", "group": "OH", "length_ang": 2.047, "bond_order": 0.59, "charge": -0.97, "hydrogen_bonds_accepted": 0, "angle_from_the_leaving_atom": 77}, {"atoms": "Sn6–O10", "group": "OH", "length_ang": 2.062, "bond_order": 0.55, "charge": -0.89, "hydrogen_bonds_accepted": 1, "angle_from_the_leaving_atom": 75}, {"atoms": "Sn6–O11", "group": "OH", "length_ang": 2.053, "bond_order": 0.57, "charge": -0.91, "hydrogen_bonds_accepted": 1, "angle_from_the_leaving_atom": 65}, {"atoms": "Sn6–O12", "group": "OH₂", "length_ang": 2.263, "bond_order": 0.32, "charge": -0.74, "hydrogen_bonds_accepted": 0, "angle_from_the_leaving_atom": 78}]}, {"point": "the products' complex", "molecules": "2 SnCH₈O₄ + H₂O", "free_energy_at_25_C_kJ_per_mol": {"ωB97M-V": -6.3, "PBE0-D3(BJ)": -0.1, "r²SCAN-D4": -15.5, "LC-ωPBE-D3(BJ)": -4.9, "ωB97M-V in C-PCM": -11.1}, "energy_without_thermal_terms_by_ωB97M-V_kJ_per_mol": -65.6, "centre": "Sn6", "centre's_charge": 1.85, "centre's_neighbours": [{"atoms": "Sn6–O5", "group": "OH(Sn), which leaves", "length_ang": 3.899, "bond_order": 0, "charge": -0.96, "hydrogen_bonds_accepted": 0}, {"atoms": "Sn6–C7", "group": "CH₃", "length_ang": 2.127, "bond_order": 0.84, "charge": -0.87}, {"atoms": "Sn6–O8", "group": "OH₂", "length_ang": 2.386, "bond_order": 0.24, "charge": -0.76, "hydrogen_bonds_accepted": 0}, {"atoms": "Sn6–O9", "group": "OH", "length_ang": 2.011, "bond_order": 0.64, "charge": -0.91, "hydrogen_bonds_accepted": 1}, {"atoms": "Sn6–O11", "group": "OH", "length_ang": 2.03, "bond_order": 0.6, "charge": -0.91, "hydrogen_bonds_accepted": 1}, {"atoms": "Sn6–O13", "group": "OH", "length_ang": 2.05, "bond_order": 0.59, "charge": -0.98, "hydrogen_bonds_accepted": 0}]}], "barrier": {"at_25_C_kJ_per_mol": {"ωB97M-V": 19.7, "PBE0-D3(BJ)": 22.6, "r²SCAN-D4": 17.3, "LC-ωPBE-D3(BJ)": 20.5, "ωB97M-V in C-PCM": 22.2}, "range_over_the_methods_kJ_per_mol": 5.3, "that_range_as_percent_of_ωB97M-V's_barrier": 27, "by_ωB97M-V_it_runs": "from the reactants' complex to saddle 1", "its_parts_by_ωB97M-V_kJ_per_mol": {"energy_in_a_vacuum": 33.4, "the_continuum": -12.7, "zero_point_energy": -2.9, "thermal_enthalpy": -2.3, "minus_T_times_entropy": 4.2}, "the_same_rise_by_the_structures'_B3LYP-D4_kJ_per_mol": 29.8}, "rates": [{"celsius": 25, "barrier_by_ωB97M-V_kJ_per_mol": 19.7, "log10_of_the_rate_per_second_in_pure_water": {"ωB97M-V": 9.4, "PBE0-D3(BJ)": 8.8, "r²SCAN-D4": 9.8, "LC-ωPBE-D3(BJ)": 9.2, "ωB97M-V in C-PCM": 8.9}}, {"celsius": 80, "barrier_by_ωB97M-V_kJ_per_mol": 20.3, "log10_of_the_rate_per_second_in_pure_water": {"ωB97M-V": 9.9, "PBE0-D3(BJ)": 9.4, "r²SCAN-D4": 10.2, "LC-ωPBE-D3(BJ)": 9.7, "ωB97M-V in C-PCM": 9.5}}, {"celsius": 160, "barrier_by_ωB97M-V_kJ_per_mol": 29.6, "log10_of_the_rate_per_second_in_pure_water": {"ωB97M-V": 9.4, "PBE0-D3(BJ)": 8.3, "r²SCAN-D4": 10.7, "LC-ωPBE-D3(BJ)": 8.9, "ωB97M-V in C-PCM": 10.1}}], "net_reaction": {"about": "That bond's reaction with the neutral reagent, between separate molecules in the continuum with no explicit water, each at 1 mol/L but for water, which is pure. Against eight measured equilibria, ωB97M-V's net reactions are 28 kJ/mol (109%) too favourable for the four in which HF replaces a borate's OH, and 6 (47%) off on average for the rest.", "smiles": "O + [CH3][Sn]([OH])([OH])[O][Sn]([CH3])([OH])[OH] >> [CH3][Sn]([OH])([OH])[OH] + [CH3][Sn]([OH])([OH])[OH]", "free_energy_at_25_C_kJ_per_mol": {"ωB97M-V": -11.7, "PBE0-D3(BJ)": -11.6, "r²SCAN-D4": -9.1, "LC-ωPBE-D3(BJ)": -14.0, "CCSD(T)": -6.3, "ωB97M-V in C-PCM": -7.2}, "energy_without_thermal_terms_by_ωB97M-V_kJ_per_mol": 26.2}, "starts_in_the_search": 12352, "series": ["Sn(OH)–OSn(OH)₂CH₃, with OH or CH₃ on the centre, in which what changes is the number of CH₃ groups on the centre", "Sn(CH₃)(OH)₂–OSn(OH)₂CH₃ with each etchant"], "structures_ang": {"the separate cluster": ["C 0.478 3.279 -1.339", "Sn 0.606 1.478 -0.224", "O 2.333 0.437 -0.178", "O 0.247 1.536 1.766", "O -0.559 -0.029 -0.794", "Sn -0.592 -1.748 0.231", "C -1.932 -3.265 -0.394", "O 1.352 -2.274 0.199", "O -0.909 -1.100 2.112", "H 0.717 3.039 -2.384", "H 1.204 3.986 -0.918", "H -0.548 3.657 -1.242", "H 3.039 0.895 0.306", "H -0.329 2.275 2.018", "H -1.854 -4.095 0.322", "H -2.945 -2.843 -0.394", "H -1.639 -3.589 -1.401", "H 1.882 -1.450 0.131", "H -0.551 -0.188 2.183"], "the reactants' complex": ["C -3.597 0.023 -0.681", "Sn -1.691 -0.472 0.123", "O -0.911 -0.499 -2.163", "O -0.855 -2.329 0.085", "O -0.232 0.843 0.430", "Sn 1.678 0.649 -0.085", "C 3.322 1.086 1.191", "O 1.549 -1.474 1.070", "O 1.769 -0.600 -1.692", "O -1.974 -0.611 2.170", "O 1.499 2.287 -1.339", "O -0.657 2.091 -2.915", "O 0.375 -0.878 3.432", "H -4.301 0.169 0.148", "H -3.916 -0.807 -1.326", "H -3.484 0.944 -1.269", "H -0.946 0.438 -2.499", "H 0.778 -1.963 0.681", "H 3.672 2.103 0.974", "H 2.974 1.002 2.230", "H 4.109 0.348 0.990", "H 1.243 -1.286 1.999", "H 2.068 -1.488 -1.439", "H 0.065 -0.684 -2.128", "H -2.694 -1.214 2.410", "H 0.154 2.225 -2.344", "H 2.329 2.500 -1.793", "H -1.328 2.683 -2.544", "H 0.327 -1.602 4.074", "H -0.539 -0.817 3.030", "H -0.784 -2.669 -0.821"], "saddle 1": ["C -4.162 -0.034 -0.761", "Sn -2.148 -0.324 -0.147", "O -1.737 1.968 -0.571", "O -1.510 0.265 1.697", "O -0.592 -0.443 -1.408", "Sn 2.095 0.526 -0.285", "C 3.925 0.935 0.733", "O 0.652 -2.887 1.051", "O 2.236 0.989 -2.274", "O 0.804 2.115 -0.034", "O 2.019 -1.459 -0.804", "O 1.068 -0.265 1.570", "O -1.925 -2.308 0.373", "H -4.691 -0.993 -0.686", "H -4.611 0.714 -0.094", "H -4.154 0.329 -1.797", "H -0.738 2.077 -0.427", "H -1.704 1.202 1.861", "H 4.249 0.020 1.246", "H 3.746 1.736 1.464", "H 4.681 1.250 0.001", "H 2.260 -1.577 -1.736", "H 2.056 1.932 -2.417", "H 0.800 2.399 0.895", "H -0.303 -2.741 0.821", "H 0.982 -1.259 1.544", "H 1.143 -2.603 0.245", "H 0.115 0.044 1.671", "H -0.059 -1.245 -1.267", "H -1.910 2.229 -1.489", "H -2.585 -2.590 1.025"], "the products' complex": ["C -4.233 0.562 -0.024", "Sn -2.123 0.313 -0.016", "O -1.005 0.755 -1.649", "O -1.289 2.036 0.782", "O -1.297 -0.946 1.301", "Sn 2.398 0.033 0.531", "C 4.220 1.129 0.520", "O 1.288 2.140 0.395", "O 1.391 -0.451 -1.142", "O 0.046 -2.760 -1.258", "O 1.193 -0.108 2.158", "O -2.407 -1.704 -1.277", "O 3.098 -1.882 0.756", "H -4.486 1.413 0.621", "H -4.550 0.753 -1.058", "H -4.691 -0.363 0.353", "H -1.287 0.229 -2.414", "H 0.283 2.111 0.537", "H 4.253 1.751 1.424", "H 4.238 1.763 -0.377", "H 5.055 0.417 0.509", "H 1.430 2.600 -0.447", "H 0.603 0.120 -1.319", "H 0.324 -3.215 -2.067", "H 0.612 -1.938 -1.209", "H -1.489 2.131 1.727", "H 0.998 0.768 2.528", "H -1.522 -2.176 -1.306", "H -0.420 -0.617 1.619", "H 2.392 -2.539 0.652", "H -3.023 -2.322 -0.853"]}, "run_times": ["search by a learned potential (OrbMol-v2) plus a model of solvation (31 atoms): 825 s on 32 vCPUs (Intel Xeon).", "convergence of saddles, with the descents to their ends, by B3LYP-D4 in C-PCM water, in PySCF, 2 runs (31 atoms): 593 to 1,117 s each on 16 vCPUs (AMD EPYC, Intel Xeon).", "relaxation of the lowest candidates by B3LYP-D4 in C-PCM water, in PySCF, 4 runs (31 atoms): 113 to 719 s each on 16 vCPUs (AMD EPYC).", "search by a learned potential (OrbMol-v2) plus a model of solvation, 6 runs (11 to 31 atoms): 76 to 715 s each on 16 vCPUs (AMD EPYC, Intel Xeon).", "vibrations by B3LYP-D4 in C-PCM water, in PySCF, 5 runs (31 atoms): 769 to 1,017 s each on 32 vCPUs (AMD EPYC, Intel Xeon).", "def2-TZVPD single points in PySCF, in four functionals in SMD water, and in ωB97M-V also in C-PCM and a vacuum, 6 runs (31 atoms): 771 to 1,072 s each on 8 vCPUs (AMD EPYC, Intel Xeon).", "relaxation of the lowest candidates by B3LYP-D4 in C-PCM water, in PySCF (19 atoms): 281 s on 8 vCPUs (AMD EPYC).", "vibrations by B3LYP-D4 in C-PCM water, in PySCF (19 atoms): 412 s on 16 vCPUs (Intel Xeon).", "relaxation of the lowest candidates by B3LYP-D4 in C-PCM water, in PySCF, 3 runs (3 to 12 atoms): 17 to 133 s each on 4 vCPUs (AMD EPYC).", "vibrations by B3LYP-D4 in C-PCM water, in PySCF, 3 runs (3 to 12 atoms): 7 to 235 s each on 4 vCPUs (AMD EPYC, Intel Xeon).", "search by a learned potential (OrbMol-v2) plus a model of solvation (3 atoms): 10 s on 4 vCPUs (AMD EPYC).", "def2-TZVPD single points in PySCF, in four functionals in SMD water, and in ωB97M-V also in C-PCM and a vacuum, 4 runs (3 to 19 atoms): 18 to 623 s each on 4 vCPUs (AMD EPYC, Intel Xeon)."]}